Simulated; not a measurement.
{"material": "amorphous Zr₅₃Al₄₇ oxide", "nominal_atomic_percent": {"Al": 17.0, "O": 63.83, "Zr": 19.17}, "how_its_cells_were_made": "The learned potential PET-MAD-S 1.6 cooled 6 melts of about 100 atoms (starting temperature 3500 to 3800 K) at 77 to 83 K/ps, with its pressure corrected to DFT's, to 45% of their starting temperature, and then to 300 K in a few ps. VASP, in r²SCAN+rVV10 without spin, then relaxed each glass's atoms and volume at 0 K. Springs kept the hot anions from pairing. So fast a quench leaves more disorder than a real glass has, and the composition may really crystallise or unmix.", "cell": "Number 2 of 6. One cell's values scatter about the glass's.", "atoms_in_the_cell": {"Al": 18, "O": 65, "Zr": 19}, "structure": {"method": "A learned potential's quench, last relaxed in r²SCAN+rVV10 by our DFT code.", "cubic_cell_side_angstrom": 10.511, "positions_angstrom": {"Al": [[6.38, 10.08, 1.75], [0.82, 6.93, 1.97], [3.59, 5.59, 3.92], [5.99, 9.6, 4.73], [9.35, 8.92, 2.2], [3.41, 8.13, 2.45], [5.65, 7.55, 0.28], [0.51, 0.44, 9.29], [2.57, 7.08, 6.4], [0.33, 4.59, 0.52], [9.92, 5.34, 8.55], [8.76, 9.81, 6.21], [5.66, 6.4, 5.66], [3.65, 0.27, 3.92], [7.11, 5.6, 7.77], [7.96, 1.68, 4.79], [1.09, 4.82, 5.62], [4.43, 5.64, 8.38]], "O": [[10.03, 4.43, 4.9], [2.84, 6.47, 7.99], [7.55, 10.44, 0.34], [1.51, 3.34, 6.64], [7.56, 8.76, 2.45], [3.88, 6.65, 5.36], [4.3, 6.61, 10.03], [2.83, 9.61, 9.08], [3.04, 0.96, 2.25], [5.49, 5.43, 4.06], [4.72, 4.17, 7.04], [9.27, 5.62, 10.26], [1.62, 6.19, 0.38], [9.77, 0.06, 1.9], [1.87, 1.35, 10.07], [6.52, 1.41, 2.09], [0.23, 9.27, 9.47], [10.19, 10.44, 5.32], [5.07, 9.56, 7.78], [5.23, 9.33, 0.49], [6.89, 6.39, 0.9], [3.94, 4.32, 2.59], [6.98, 8.13, 9.58], [8.58, 6.21, 3.72], [3.71, 1.83, 7.69], [2.4, 4.41, 4.49], [0.2, 8.19, 3.17], [1.92, 3.72, 1.12], [4.89, 1.03, 9.98], [1.23, 6.72, 5.29], [2.24, 0.58, 5.22], [0.69, 2.44, 3.75], [2.58, 6.56, 2.69], [9.6, 1.41, 9.67], [8.67, 2.21, 3.29], [5.6, 6.6, 7.43], [7.5, 10.47, 5.09], [8.47, 4.15, 8.24], [4.93, 7.32, 2.04], [0.58, 4.1, 9.29], [9.46, 8.24, 5.86], [9.42, 3.45, 1.04], [7.29, 5.49, 6.0], [6.4, 1.94, 7.66], [1.02, 1.06, 7.69], [2.55, 8.71, 0.98], [7.3, 4.39, 2.34], [4.7, 0.1, 5.51], [8.53, 6.64, 7.96], [9.01, 1.99, 6.22], [6.3, 7.87, 4.81], [0.14, 5.32, 2.19], [6.18, 4.87, 9.12], [6.55, 2.72, 4.81], [2.81, 9.12, 3.77], [7.29, 2.58, 10.04], [2.15, 8.75, 6.61], [3.53, 4.13, 9.34], [4.14, 2.23, 4.1], [5.21, 9.96, 3.16], [9.89, 7.77, 0.96], [0.05, 5.4, 6.95], [0.29, 6.96, 8.83], [8.2, 10.16, 7.87], [5.28, 3.72, 0.72]], "Zr": [[5.3, 2.85, 9.27], [0.98, 8.92, 4.87], [3.32, 0.06, 0.35], [3.47, 5.08, 0.78], [4.96, 2.52, 6.08], [9.26, 4.2, 3.12], [1.98, 2.87, 8.55], [1.96, 7.76, 9.51], [9.15, 6.27, 5.77], [8.4, 2.16, 8.21], [2.38, 2.86, 2.93], [3.35, 10.34, 7.18], [6.43, 10.01, 9.09], [8.63, 1.46, 1.19], [9.16, 7.91, 9.58], [0.6, 1.74, 5.65], [5.74, 3.13, 2.8], [7.58, 4.57, 0.21], [6.79, 6.7, 2.95]]}}, "density": {"method": "The volume that VASP's r²SCAN+rVV10 gave after the learned potential's quench.", "known_error": "It was 4% from the measured density (root mean square) in 45 oxide glasses and dense films.", "g_per_cm3": 4.66}, "thermal_conductivity": {"method": "Calculated by the harmonic theory of Allen and Feldman, in r²SCAN+rVV10 without spin, by our plane-wave PAW DFT code. That relaxed the cell's atoms again at its volume, to 0.003 eV/Å, and found its force constants by perturbation theory, at 500 eV and Γ. They were interpolated to 4×4×4 wavevectors, with the long-ranged forces of the Born charges. A mode's diffusivity sums its couplings to the others by the heat flux, and we gave that sum's delta function a Gaussian's standard deviation of 1.3 meV, which is four spacings of the lower half of the modes. The modes have Bose–Einstein statistics, and the structure is frozen at every temperature. Anharmonicity, the long free paths of sound waves, any electrons' heat and a film's interfaces are left out.", "known_error": "It usually reads low, and it failed its check on films. For about 55 bulk oxide glasses at room temperature, it gave a median 0.8 of the measured value, and 0.65 to 1.1 for eight in ten. About a quarter of those were measured as diffusivities, which we multiplied by our own heat capacities. For 19 oxide and nitride films the median was 0.8 too, but that range was 0.5 to 1.6, and it predicted the changes between one laboratory's films no better than assuming none. In–Zn and In–Ga–Zn oxides read 0.45 to 0.75, and no oxide of Hf or Zr could be checked. Other temperatures are nearly unchecked, and the cold values can be much lower still, as Si₃N₄'s was at 100 K.", "at_300_k_w_per_m_k": 1.13, "along_x_y_and_z_at_300_k_w_per_m_k": [1.17, 1.11, 1.12], "by_temperature_w_per_m_k": {"100 K": 0.482, "150 K": 0.721, "200 K": 0.903, "250 K": 1.04, "300 K": 1.13, "400 K": 1.25, "500 K": 1.32, "600 K": 1.36}}, "dielectric_response": {"method": "Perturbation theory in r²SCAN+rVV10 by our DFT code, on a shifted 2×2×2 mesh, with the ions' part from the harmonic modes at Γ. One soft mode can dominate that part in a cell.", "known_error": "These weren't themselves checked against measurements. In 356 oxide cells both constants were a median 2% above those of a method in VASP, whose static constant erred by about 25% against measured oxides. That one was 1.6 to 1.8 times too high for five of nine films with much La or Zr, and only 0.4 to 0.6 of the four highest measured constants, those of Nb₂O₅, SrTa₂O₆, LaLuO₃ and a bismuth borate.", "electronic_dielectric_constant": 3.97, "static_dielectric_constant": 18.6, "mean_born_charges_e": {"Al": 3.04, "O": -2.28, "Zr": 4.93}}, "run_times": ["r²SCAN+rVV10 relaxation, perturbation theory with a field and Allen–Feldman sums in our DFT code (102 atoms): 425 s on 16 vCPUs (AMD EPYC)."]}